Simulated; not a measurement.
{"formula": "Rb2NaBr3", "space_group": "C2/c", "property": "effective masses", "method": {"name": "r²SCAN+rVV10 without spin–orbit coupling or phonons, as the bare bands' conductivity masses, averaged over each edge's carriers at 300 K", "program": "The DFT code and BoltzTraP2 26.3.1", "known_error": "We have no test on bands as narrow as its holes', whose masses depend strongly on the functional, and whose real carriers often hop as small polarons, while in our tests the electrons' masses of 12 semiconductors were 8% off HSE06's."}, "notes": ["A carrier's mass is the harmonic mean over directions.", "The distance to the next band is the least at one k-point, among the states within 0.1 eV of the edge.", "The remaining notes are on the crystal's structure and ground state.", "The gap of a halide in r²SCAN+rVV10 is typically 25 to 35% too narrow, by our tests."], "values": {"electron_mass_mₑ": 0.38, "electron_masses_by_direction_mₑ": {"along c": 0.37, "along b": 0.38, "normal to the bc plane": 0.38}, "electron_density_of_states_mass_mₑ": 0.37, "effective_density_of_conduction_states_at_300_K_per_cm3": 5.7e+18, "conduction_bottom_at": "Γ", "distance_to_the_next_conduction_band_eV": 1.35, "hole_mass_mₑ": 3.6, "hole_masses_by_direction_mₑ": {"along c": 2.0, "normal to the bc plane": 6.1, "along b": 6.2}, "hole_density_of_states_mass_mₑ": 3.7, "effective_density_of_valence_states_at_300_K_per_cm3": 1.8e+20, "valence_top_at": "Γ", "distance_to_the_next_valence_band_eV": 0.01}, "structure": {"cell": {"a": 14.74, "b": 6.669, "c": 9.065, "beta": 107.91}, "sites": [["Rb", "8f", 0.1725, 0.0002, 0.0863], ["Na", "4e", 0, 0.5216, 0.25], ["Br", "4e", 0, 0.9824, 0.25], ["Br", "8f", 0.1435, 0.4998, 0.5717]], "relaxed_in": "r²SCAN+rVV10", "starting_structure": "a calculated one from the Alexandria database"}, "ground_state": {"method": "r²SCAN+rVV10", "program": "dft", "energy_above_hull_meV_per_atom": 39, "magnetic_order": "none"}, "run_times": {"this_property": ["r²SCAN+rVV10 single point with band energies, 6 runs (12 atoms, 30 k-points): from 8 s (bands at 40 k-points) to 24 s (bands at 320 k-points) on 16 vCPUs, summing to 92 s.", "BoltzTraP2, band interpolation and Boltzmann transport (12 atoms, 12 bands, 477 irreducible k-points): 16 s on 4 vCPUs (AMD EPYC).", "Together these used 26 vCPU-minutes."]}}